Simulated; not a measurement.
{"material": "amorphous AlNbO₄ on GaN", "family": "amorphous insulators on GaN and silicon carbide", "design": {"channel": "GaN", "host": "Nb", "guest": "Al", "share": 0.5, "nitrogen": 0}, "what": "one periodic stack of amorphous AlNbO₄ and GaN(0001), with two interfaces", "formula": "Al19Ga120Nb19H18N120O85", "method": "Quenched from the melt with the learned potential PET-MAD, and partly relaxed in r²SCAN with the channel's inner planes held. The barriers use this stack's line-up, HSE06 edges for the channel, and dielectric-dependent PBE0 edges for the vibrating glass. The channel is two mirrored halves, whose backs are capped with hydrogen and face each other across a gap.", "check_against_measurements": {"summary": "Barriers for holes were compared with 18 photoemission values from three groups, mostly of simple oxides on GaN. A change of insulator within one group's values was 0.63 eV off, against 1.03 eV for predicting no change, but among the metal oxides alone it was hardly better than predicting no change. Barriers for electrons failed the same check (1.6 eV off, no better than no change), and oxynitrides, the interface's own dipole and the other properties are unchecked.", "properties": {"barrier for holes": {"bar": "missed, with an error in a change of 0.63 eV, where 0.5 was allowed and predicting no change gives 1.03", "least_change_taken_as_resolved": "0.65 eV"}}, "failed": {"barrier for electrons": "an error in a change of 1.63 eV, against a bar of 0.50 and 1.60 for predicting no change"}}, "known_limit": "Against 12 measured cases on GaN and SiC, ten of this method's conduction edges were within about 0.8 eV, as often high as low. MgO's was about 3 eV too low, and that of an oxide of Al and Ti 1.5 eV too high. So a change in the barrier for electrons between insulators was no better than predicting none.", "caveats": ["By our own rule, a cell is partly crystallised if its cations' strongest Bragg peak is over half a perfect crystal's. Glassy ones have 0.15 to 0.4 of it, and some lie between.", "The hybrid's gaps of these glasses can miss those of real films by about 2 eV either way. Silica's is 9.9 eV against a measured 8.9 (Afanas'ev and Stesmans, 2000), and MgO's barriers on GaN are 2.3 eV for holes and 0.1 for electrons, against a measured 1.2 and 2.8 (Supardan and colleagues, 2019)."], "against_photoemission": "This very pair wasn't compared. In the check's Al₂O₃ on GaN, the insulator's conduction edge over the channel's valence edge is 0.13 eV above the median of 3 series of measurements (whose values span 0.8 eV), and the barrier for holes is within 0.1 eV of the median of 2 series of measurements (whose values span 0.8 eV). In the check's Al₀.₆₄Ti₀.₃₆O₁.₆₈ on GaN, the insulator's conduction edge over the channel's valence edge is 1.55 eV above one group's measured value, and the barrier for holes is 0.66 eV above one group's measured value. This design may miss by another amount.", "quench_ps": 13.8, "partly_crystallised": false, "strongest_bragg_peak_of_the_cations": 0.185, "barriers_ev": {"electrons": 1.301, "holes": 1.413}, "r2scan_gap_at_one_k_point_ev": 2.403, "largest_force_left_ev_angstrom": 0.085, "structure_from_learned_potential": {"lattice_angstrom": [[9.567, 5.524, 0.0], [-9.567, 5.524, 0.0], [0.0, 0.0, 48.584]], "sites_fractional": [["Ga", 0.0026, 0.5044, 0.5769], ["Ga", 0.1634, 0.8362, 0.579], ["Ga", 0.0026, 0.0021, 0.5761], ["Ga", 0.1689, 0.3369, 0.5779], ["Ga", 0.3271, 0.6646, 0.5793], ["Ga", 0.3349, 0.1719, 0.5774], ["Ga", 0.4987, 0.5008, 0.5761], ["Ga", 0.6708, 0.8333, 0.5754], ["Ga", 0.4953, 0.0008, 0.5787], ["Ga", 0.6763, 0.3337, 0.5781], ["Ga", 0.8338, 0.6625, 0.5754], ["Ga", 0.8291, 0.1594, 0.5778], ["N", 0.1685, 0.6727, 0.564], ["N", 0.3305, 0.0021, 0.5651], ["N", 0.1688, 0.1713, 0.5637], ["N", 0.3332, 0.5039, 0.5638], ["N", 0.499, 0.8336, 0.5666], ["N", 0.5071, 0.3351, 0.5652], ["N", 0.6673, 0.6655, 0.5632], ["N", 0.836, 0.0004, 0.5633], ["N", 0.6634, 0.1621, 0.5646], ["N", 0.835, 0.4984, 0.5628], ["N", 0.9981, 0.8324, 0.5641], ["N", 0.9974, 0.3314, 0.5661], ["Ga", 0.1672, 0.6679, 0.5243], ["Ga", 0.3326, 0.9999, 0.5246], ["Ga", 0.1673, 0.1678, 0.5239], ["Ga", 0.3331, 0.501, 0.524], ["Ga", 0.4989, 0.8331, 0.5249], ["Ga", 0.5015, 0.3335, 0.5245], ["Ga", 0.6668, 0.6662, 0.5234], ["Ga", 0.8341, 0.0005, 0.5235], ["Ga", 0.6659, 0.166, 0.5244], ["Ga", 0.8334, 0.4994, 0.5234], ["Ga", 0.0003, 0.8331, 0.524], ["Ga", 0.9997, 0.3331, 0.5248], ["N", 0.0, 0.5, 0.5109], ["N", 0.1667, 0.8333, 0.5109], ["N", 0.0, 0.0, 0.5109], ["N", 0.1667, 0.3333, 0.5109], ["N", 0.3333, 0.6667, 0.5109], ["N", 0.3333, 0.1667, 0.5109], ["N", 0.5, 0.5, 0.5109], ["N", 0.6667, 0.8333, 0.5109], ["N", 0.5, 0.0, 0.5109], ["N", 0.6667, 0.3333, 0.5109], ["N", 0.8333, 0.6667, 0.5109], ["N", 0.8333, 0.1667, 0.5109], ["Ga", 0.0, 0.5, 0.4706], ["Ga", 0.1667, 0.8333, 0.4706], ["Ga", 0.0, 0.0, 0.4706], ["Ga", 0.1667, 0.3333, 0.4706], ["Ga", 0.3333, 0.6667, 0.4706], ["Ga", 0.3333, 0.1667, 0.4706], ["Ga", 0.5, 0.5, 0.4706], ["Ga", 0.6667, 0.8333, 0.4706], ["Ga", 0.5, 0.0, 0.4706], ["Ga", 0.6667, 0.3333, 0.4706], ["Ga", 0.8333, 0.6667, 0.4706], ["Ga", 0.8333, 0.1667, 0.4706], ["N", 0.1667, 0.6667, 0.4574], ["N", 0.3333, 1.0, 0.4574], ["N", 0.1667, 0.1667, 0.4574], ["N", 0.3333, 0.5, 0.4574], ["N", 0.5, 0.8333, 0.4574], ["N", 0.5, 0.3333, 0.4574], ["N", 0.6667, 0.6667, 0.4574], ["N", 0.8333, 1.0, 0.4574], ["N", 0.6667, 0.1667, 0.4574], ["N", 0.8333, 0.5, 0.4574], ["N", 0.0, 0.8333, 0.4574], ["N", 1.0, 0.3333, 0.4574], ["Ga", 0.1667, 0.6667, 0.4171], ["Ga", 0.3333, 1.0, 0.4171], ["Ga", 0.1667, 0.1667, 0.4171], ["Ga", 0.3333, 0.5, 0.4171], ["Ga", 0.5, 0.8333, 0.4171], ["Ga", 0.5, 0.3333, 0.4171], ["Ga", 0.6667, 0.6667, 0.4171], ["Ga", 0.8333, 1.0, 0.4171], ["Ga", 0.6667, 0.1667, 0.4171], ["Ga", 0.8333, 0.5, 0.4171], ["Ga", 0.0, 0.8333, 0.4171], ["Ga", 1.0, 0.3333, 0.4171], ["N", 0.0, 0.5, 0.404], ["N", 0.1667, 0.8333, 0.404], ["N", 0.0, 0.0, 0.404], ["N", 0.1667, 0.3333, 0.404], ["N", 0.3333, 0.6667, 0.404], ["N", 0.3333, 0.1667, 0.404], ["N", 0.5, 0.5, 0.404], ["N", 0.6667, 0.8333, 0.404], ["N", 0.5, 0.0, 0.404], ["N", 0.6667, 0.3333, 0.404], ["N", 0.8333, 0.6667, 0.404], ["N", 0.8333, 0.1667, 0.404], ["Ga", 0.0, 0.5, 0.3637], ["Ga", 0.1667, 0.8333, 0.3637], ["Ga", 0.0, 0.0, 0.3637], ["Ga", 0.1667, 0.3333, 0.3637], ["Ga", 0.3333, 0.6667, 0.3637], ["Ga", 0.3333, 0.1667, 0.3637], ["Ga", 0.5, 0.5, 0.3637], ["Ga", 0.6667, 0.8333, 0.3637], ["Ga", 0.5, 0.0, 0.3637], ["Ga", 0.6667, 0.3333, 0.3637], ["Ga", 0.8333, 0.6667, 0.3637], ["Ga", 0.8333, 0.1667, 0.3637], ["N", 0.1667, 0.6667, 0.3505], ["N", 0.3333, 1.0, 0.3505], ["N", 0.1667, 0.1667, 0.3505], ["N", 0.3333, 0.5, 0.3505], ["N", 0.5, 0.8333, 0.3505], ["N", 0.5, 0.3333, 0.3505], ["N", 0.6667, 0.6667, 0.3505], ["N", 0.8333, 1.0, 0.3505], ["N", 0.6667, 0.1667, 0.3505], ["N", 0.8333, 0.5, 0.3505], ["N", 0.0, 0.8333, 0.3505], ["N", 1.0, 0.3333, 0.3505], ["H", 0.3333, 1.0, 0.3295], ["H", 0.1667, 0.1667, 0.3295], ["H", 0.3333, 0.5, 0.3295], ["H", 0.5, 0.8333, 0.3295], ["H", 0.6667, 0.6667, 0.3295], ["H", 0.6667, 0.1667, 0.3295], ["H", 0.8333, 0.5, 0.3295], ["H", 0.0, 0.8333, 0.3295], ["H", 1.0, 0.3333, 0.3295], ["Ga", 0.0089, 0.5081, 0.9976], ["Ga", 0.1672, 0.8376, 0.0001], ["Ga", 0.0072, 0.0104, 0.0004], ["Ga", 0.174, 0.3425, 0.0001], ["Ga", 0.3392, 0.6774, 0.9991], ["Ga", 0.3384, 0.1713, 0.9978], ["Ga", 0.5069, 0.5065, 0.001], ["Ga", 0.6721, 0.8417, 0.0025], ["Ga", 0.5073, 0.0038, 0.9998], ["Ga", 0.6729, 0.3379, 0.0009], ["Ga", 0.838, 0.672, 0.0021], ["Ga", 0.8427, 0.1777, 0.001], ["N", 0.1683, 0.6721, 0.0133], ["N", 0.3377, 0.0041, 0.0115], ["N", 0.1763, 0.1766, 0.0127], ["N", 0.3408, 0.5095, 0.0125], ["N", 0.5055, 0.8398, 0.0141], ["N", 0.5038, 0.3367, 0.0125], ["N", 0.6722, 0.673, 0.0146], ["N", 0.8401, 0.0097, 0.0134], ["N", 0.6724, 0.1713, 0.0142], ["N", 0.8415, 0.5057, 0.0125], ["N", 0.0041, 0.8406, 0.0141], ["N", 0.0084, 0.3441, 0.0133], ["Ga", 0.1663, 0.6667, 0.053], ["Ga", 0.334, 0.0006, 0.0526], ["Ga", 0.1685, 0.1683, 0.053], ["Ga", 0.3343, 0.5018, 0.053], ["Ga", 0.5, 0.834, 0.0537], ["Ga", 0.5001, 0.3332, 0.053], ["Ga", 0.6673, 0.6673, 0.0541], ["Ga", 0.8346, 0.0016, 0.0536], ["Ga", 0.6674, 0.1668, 0.0537], ["Ga", 0.8354, 0.5005, 0.0531], ["Ga", 0.0009, 0.8344, 0.0538], ["Ga", 0.0013, 0.3354, 0.0533], ["N", 0.0, 0.5, 0.0666], ["N", 0.1667, 0.8333, 0.0666], ["N", 0.0, 0.0, 0.0666], ["N", 0.1667, 0.3333, 0.0666], ["N", 0.3333, 0.6667, 0.0666], ["N", 0.3333, 0.1667, 0.0666], ["N", 0.5, 0.5, 0.0666], ["N", 0.6667, 0.8333, 0.0666], ["N", 0.5, 0.0, 0.0666], ["N", 0.6667, 0.3333, 0.0666], ["N", 0.8333, 0.6667, 0.0666], ["N", 0.8333, 0.1667, 0.0666], ["Ga", 0.0, 0.5, 0.1069], ["Ga", 0.1667, 0.8333, 0.1069], ["Ga", 0.0, 0.0, 0.1069], ["Ga", 0.1667, 0.3333, 0.1069], ["Ga", 0.3333, 0.6667, 0.1069], ["Ga", 0.3333, 0.1667, 0.1069], ["Ga", 0.5, 0.5, 0.1069], ["Ga", 0.6667, 0.8333, 0.1069], ["Ga", 0.5, 0.0, 0.1069], ["Ga", 0.6667, 0.3333, 0.1069], ["Ga", 0.8333, 0.6667, 0.1069], ["Ga", 0.8333, 0.1667, 0.1069], ["N", 0.1667, 0.6667, 0.1201], ["N", 0.3333, 1.0, 0.1201], ["N", 0.1667, 0.1667, 0.1201], ["N", 0.3333, 0.5, 0.1201], ["N", 0.5, 0.8333, 0.1201], ["N", 0.5, 0.3333, 0.1201], ["N", 0.6667, 0.6667, 0.1201], ["N", 0.8333, 1.0, 0.1201], ["N", 0.6667, 0.1667, 0.1201], ["N", 0.8333, 0.5, 0.1201], ["N", 0.0, 0.8333, 0.1201], ["N", 1.0, 0.3333, 0.1201], ["Ga", 0.1667, 0.6667, 0.1604], ["Ga", 0.3333, 1.0, 0.1604], ["Ga", 0.1667, 0.1667, 0.1604], ["Ga", 0.3333, 0.5, 0.1604], ["Ga", 0.5, 0.8333, 0.1604], ["Ga", 0.5, 0.3333, 0.1604], ["Ga", 0.6667, 0.6667, 0.1604], ["Ga", 0.8333, 1.0, 0.1604], ["Ga", 0.6667, 0.1667, 0.1604], ["Ga", 0.8333, 0.5, 0.1604], ["Ga", 0.0, 0.8333, 0.1604], ["Ga", 1.0, 0.3333, 0.1604], ["N", 0.0, 0.5, 0.1735], ["N", 0.1667, 0.8333, 0.1735], ["N", 0.0, 0.0, 0.1735], ["N", 0.1667, 0.3333, 0.1735], ["N", 0.3333, 0.6667, 0.1735], ["N", 0.3333, 0.1667, 0.1735], ["N", 0.5, 0.5, 0.1735], ["N", 0.6667, 0.8333, 0.1735], ["N", 0.5, 0.0, 0.1735], ["N", 0.6667, 0.3333, 0.1735], ["N", 0.8333, 0.6667, 0.1735], ["N", 0.8333, 0.1667, 0.1735], ["Ga", 0.0, 0.5, 0.2138], ["Ga", 0.1667, 0.8333, 0.2138], ["Ga", 0.0, 0.0, 0.2138], ["Ga", 0.1667, 0.3333, 0.2138], ["Ga", 0.3333, 0.6667, 0.2138], ["Ga", 0.3333, 0.1667, 0.2138], ["Ga", 0.5, 0.5, 0.2138], ["Ga", 0.6667, 0.8333, 0.2138], ["Ga", 0.5, 0.0, 0.2138], ["Ga", 0.6667, 0.3333, 0.2138], ["Ga", 0.8333, 0.6667, 0.2138], ["Ga", 0.8333, 0.1667, 0.2138], ["N", 0.1667, 0.6667, 0.227], ["N", 0.3333, 1.0, 0.227], ["N", 0.1667, 0.1667, 0.227], ["N", 0.3333, 0.5, 0.227], ["N", 0.5, 0.8333, 0.227], ["N", 0.5, 0.3333, 0.227], ["N", 0.6667, 0.6667, 0.227], ["N", 0.8333, 1.0, 0.227], ["N", 0.6667, 0.1667, 0.227], ["N", 0.8333, 0.5, 0.227], ["N", 0.0, 0.8333, 0.227], ["N", 1.0, 0.3333, 0.227], ["H", 0.3333, 1.0, 0.248], ["H", 0.1667, 0.1667, 0.248], ["H", 0.3333, 0.5, 0.248], ["H", 0.5, 0.8333, 0.248], ["H", 0.6667, 0.6667, 0.248], ["H", 0.6667, 0.1667, 0.248], ["H", 0.8333, 0.5, 0.248], ["H", 0.0, 0.8333, 0.248], ["H", 1.0, 0.3333, 0.248], ["O", 0.8079, 0.7081, 0.7576], ["Nb", 0.8842, 0.0238, 0.9115], ["O", 0.173, 0.8719, 0.8519], ["Nb", 0.1017, 0.7982, 0.8161], ["O", 0.1842, 0.486, 0.9094], ["O", 0.7485, 0.4254, 0.6625], ["O", 0.7586, 0.373, 0.8041], ["O", 0.8674, 0.6846, 0.7043], ["O", 0.1723, 0.3661, 0.9624], ["O", 0.0361, 0.6099, 0.816], ["Nb", 0.753, 0.3823, 0.8868], ["O", 0.5778, 0.7371, 0.8146], ["O", 0.0301, 0.1992, 0.9194], ["O", 0.9952, 0.8905, 0.6665], ["O", 0.4807, 0.9699, 0.8698], ["O", 0.7388, 0.0995, 0.716], ["Nb", 0.056, 0.2052, 0.7847], ["O", 0.9932, 0.6241, 0.658], ["O", 0.0293, 0.0118, 0.6133], ["O", 0.5271, 0.1605, 0.6922], ["O", 0.007, 0.3437, 0.8028], ["Al", 0.7793, 0.2372, 0.6375], ["Nb", 0.7014, 0.1869, 0.9438], ["O", 0.3366, 0.7278, 0.9642], ["Al", 0.5765, 0.7891, 0.7814], ["O", 0.2907, 0.7773, 0.6598], ["Nb", 0.6748, 0.6933, 0.9455], ["Al", 0.888, 0.8668, 0.7767], ["Nb", 0.3978, 0.1898, 0.9222], ["Al", 0.821, 0.0412, 0.7416], ["O", 0.3867, 0.5446, 0.6628], ["O", 0.4887, 0.383, 0.6619], ["Al", 0.4709, 0.5811, 0.8296], ["O", 0.5774, 0.217, 0.9165], ["Al", 0.6382, 0.1878, 0.7213], ["O", 0.5538, 0.1247, 0.7529], ["Al", 0.5966, 0.3436, 0.6851], ["O", 0.3931, 0.1616, 0.7927], ["O", 0.3038, 0.0213, 0.6588], ["O", 0.2334, 0.7776, 0.9138], ["O", 0.5484, 0.5323, 0.9636], ["O", 0.6846, 0.5028, 0.894], ["Nb", 0.9062, 0.5344, 0.6942], ["Nb", 0.2944, 0.8707, 0.8805], ["O", 0.9008, 0.0371, 0.874], ["O", 0.4402, 0.5409, 0.8667], ["O", 0.2483, 0.8859, 0.7915], ["O", 0.8025, 0.1924, 0.8439], ["Al", 0.7059, 0.9494, 0.6364], ["O", 0.6883, 0.6777, 0.6604], ["O", 0.0495, 0.5472, 0.7103], ["O", 0.899, 0.2809, 0.6646], ["O", 0.8033, 0.9737, 0.6674], ["O", 0.697, 0.3285, 0.9639], ["Al", 0.3766, 0.6827, 0.6478], ["Al", 0.1929, 0.7084, 0.9472], ["O", 0.2097, 0.3662, 0.6148], ["Al", 0.8519, 0.5165, 0.6325], ["O", 0.2485, 0.6835, 0.866], ["O", 0.4729, 0.8624, 0.7737], ["O", 0.9535, 0.8192, 0.8057], ["Al", 0.9892, 0.8487, 0.9506], ["Nb", 0.4446, 0.9792, 0.6541], ["O", 0.4695, 0.0131, 0.6172], ["O", 0.2545, 0.3211, 0.778], ["O", 0.7443, 0.3701, 0.7131], ["Al", 0.6157, 0.1079, 0.8484], ["O", 0.5246, 0.6395, 0.7596], ["Nb", 0.3291, 0.3386, 0.6381], ["O", 0.2836, 0.6586, 0.6166], ["Al", 0.142, 0.6922, 0.634], ["Al", 0.8017, 0.1226, 0.6816], ["O", 0.077, 0.3414, 0.8609], ["Al", 0.5281, 0.5108, 0.8938], ["Nb", 0.2406, 0.5121, 0.8646], ["O", 0.7876, 0.1091, 0.615], ["O", 0.5669, 0.4186, 0.7597], ["O", 0.6546, 0.0897, 0.658], ["O", 0.7328, 0.0405, 0.9191], ["O", 0.1864, 0.1867, 0.6582], ["O", 0.0508, 0.5313, 0.9579], ["O", 0.551, 0.0573, 0.8152], ["O", 0.1264, 0.8159, 0.9612], ["O", 0.2912, 0.0347, 0.9003], ["O", 0.7504, 0.9121, 0.7693], ["Nb", 0.8255, 0.8244, 0.6905], ["O", 0.2901, 0.5298, 0.8281], ["O", 0.8411, 0.6928, 0.9635], ["Nb", 0.133, 0.0053, 0.6426], ["O", 0.5606, 0.0407, 0.963], ["O", 0.3524, 0.1704, 0.9593], ["O", 0.8778, 0.8472, 0.9225], ["O", 0.8004, 0.6234, 0.6134], ["O", 0.7048, 0.823, 0.6129], ["O", 0.8936, 0.4725, 0.8617], ["Nb", 0.0611, 0.3762, 0.9356], ["Nb", 0.4534, 0.0139, 0.7831], ["O", 0.6701, 0.833, 0.9642], ["O", 0.0294, 0.0334, 0.7703], ["O", 0.0196, 0.0055, 0.9636], ["O", 0.4924, 0.4433, 0.8179], ["O", 0.6338, 0.7111, 0.7073], ["O", 0.5686, 0.465, 0.7071], ["O", 0.9342, 0.1985, 0.7571], ["O", 0.506, 0.5205, 0.614], ["O", 0.8794, 0.9566, 0.718], ["O", 0.3353, 0.2021, 0.6151], ["Al", 0.9487, 0.1696, 0.8491], ["O", 0.5837, 0.6643, 0.9126], ["Nb", 0.9031, 0.4031, 0.8226], ["Nb", 0.6392, 0.5958, 0.7404], ["Nb", 0.429, 0.337, 0.7866], ["O", 0.4047, 0.3469, 0.9077], ["O", 0.6188, 0.2541, 0.8636], ["O", 0.0068, 0.5481, 0.6132], ["O", 0.8544, 0.338, 0.9151], ["Al", 0.6701, 0.6569, 0.6253], ["O", 0.1517, 0.8442, 0.6175], ["Al", 0.5373, 0.5576, 0.6801], ["O", 0.8703, 0.2187, 0.9629], ["O", 0.531, 0.842, 0.6474], ["O", 0.7475, 0.3415, 0.6141], ["O", 0.0086, 0.1242, 0.82]]}, "structure_after_r2scan": {"lattice_angstrom": [[9.567, 5.524, 0.0], [-9.567, 5.524, 0.0], [0.0, 0.0, 48.584]], "sites_fractional": [["Ga", 0.9996, 0.5007, 0.5763], ["Ga", 0.1601, 0.8312, 0.5791], ["Ga", 1.0, 0.9989, 0.5763], ["Ga", 0.1656, 0.3333, 0.5777], ["Ga", 0.3247, 0.6608, 0.5793], ["Ga", 0.3322, 0.1683, 0.5771], ["Ga", 0.4954, 0.4967, 0.5761], ["Ga", 0.6683, 0.8311, 0.5759], ["Ga", 0.4927, 0.9974, 0.5793], ["Ga", 0.674, 0.3295, 0.5773], ["Ga", 0.8312, 0.6593, 0.5755], ["Ga", 0.8258, 0.1576, 0.5794], ["N", 0.1667, 0.6696, 0.5639], ["N", 0.3281, 0.9982, 0.5654], ["N", 0.1661, 0.1677, 0.5637], ["N", 0.3304, 0.5003, 0.5638], ["N", 0.4965, 0.8306, 0.5667], ["N", 0.5046, 0.3319, 0.565], ["N", 0.6651, 0.6633, 0.5634], ["N", 0.8334, 0.9987, 0.5639], ["N", 0.6606, 0.1574, 0.5646], ["N", 0.8325, 0.4963, 0.5625], ["N", 0.9958, 0.8292, 0.5641], ["N", 0.9943, 0.3279, 0.566], ["Ga", 0.1672, 0.6678, 0.5242], ["Ga", 0.3325, 0.9994, 0.5247], ["Ga", 0.1669, 0.1674, 0.5239], ["Ga", 0.3327, 0.5006, 0.524], ["Ga", 0.4986, 0.8329, 0.5251], ["Ga", 0.5012, 0.3332, 0.5244], ["Ga", 0.6666, 0.6662, 0.5236], ["Ga", 0.8338, 0.0007, 0.524], ["Ga", 0.6658, 0.1651, 0.5245], ["Ga", 0.8332, 0.4994, 0.5233], ["Ga", 0.0, 0.8327, 0.524], ["Ga", 0.9989, 0.3321, 0.5249], ["N", 0.0, 0.5, 0.5109], ["N", 0.1667, 0.8333, 0.5109], ["N", 0.0, 0.0, 0.5109], ["N", 0.1667, 0.3333, 0.5109], ["N", 0.3333, 0.6667, 0.5109], ["N", 0.3333, 0.1667, 0.5109], ["N", 0.5, 0.5, 0.5109], ["N", 0.6667, 0.8333, 0.5109], ["N", 0.5, 0.0, 0.5109], ["N", 0.6667, 0.3333, 0.5109], ["N", 0.8333, 0.6667, 0.5109], ["N", 0.8333, 0.1667, 0.5109], ["Ga", 0.0, 0.5, 0.4706], ["Ga", 0.1667, 0.8333, 0.4706], ["Ga", 0.0, 0.0, 0.4706], ["Ga", 0.1667, 0.3333, 0.4706], ["Ga", 0.3333, 0.6667, 0.4706], ["Ga", 0.3333, 0.1667, 0.4706], ["Ga", 0.5, 0.5, 0.4706], ["Ga", 0.6667, 0.8333, 0.4706], ["Ga", 0.5, 0.0, 0.4706], ["Ga", 0.6667, 0.3333, 0.4706], ["Ga", 0.8333, 0.6667, 0.4706], ["Ga", 0.8333, 0.1667, 0.4706], ["N", 0.1667, 0.6667, 0.4574], ["N", 0.3333, 1.0, 0.4574], ["N", 0.1667, 0.1667, 0.4574], ["N", 0.3333, 0.5, 0.4574], ["N", 0.5, 0.8333, 0.4574], ["N", 0.5, 0.3333, 0.4574], ["N", 0.6667, 0.6667, 0.4574], ["N", 0.8333, 1.0, 0.4574], ["N", 0.6667, 0.1667, 0.4574], ["N", 0.8333, 0.5, 0.4574], ["N", 0.0, 0.8333, 0.4574], ["N", 1.0, 0.3333, 0.4574], ["Ga", 0.1667, 0.6667, 0.4171], ["Ga", 0.3333, 1.0, 0.4171], ["Ga", 0.1667, 0.1667, 0.4171], ["Ga", 0.3333, 0.5, 0.4171], ["Ga", 0.5, 0.8333, 0.4171], ["Ga", 0.5, 0.3333, 0.4171], ["Ga", 0.6667, 0.6667, 0.4171], ["Ga", 0.8333, 1.0, 0.4171], ["Ga", 0.6667, 0.1667, 0.4171], ["Ga", 0.8333, 0.5, 0.4171], ["Ga", 0.0, 0.8333, 0.4171], ["Ga", 1.0, 0.3333, 0.4171], ["N", 0.0, 0.5, 0.404], ["N", 0.1667, 0.8333, 0.404], ["N", 0.0, 0.0, 0.404], ["N", 0.1667, 0.3333, 0.404], ["N", 0.3333, 0.6667, 0.404], ["N", 0.3333, 0.1667, 0.404], ["N", 0.5, 0.5, 0.404], ["N", 0.6667, 0.8333, 0.404], ["N", 0.5, 0.0, 0.404], ["N", 0.6667, 0.3333, 0.404], ["N", 0.8333, 0.6667, 0.404], ["N", 0.8333, 0.1667, 0.404], ["Ga", 0.0, 0.5, 0.3637], ["Ga", 0.1667, 0.8333, 0.3637], ["Ga", 0.0, 0.0, 0.3637], ["Ga", 0.1667, 0.3333, 0.3637], ["Ga", 0.3333, 0.6667, 0.3637], ["Ga", 0.3333, 0.1667, 0.3637], ["Ga", 0.5, 0.5, 0.3637], ["Ga", 0.6667, 0.8333, 0.3637], ["Ga", 0.5, 0.0, 0.3637], ["Ga", 0.6667, 0.3333, 0.3637], ["Ga", 0.8333, 0.6667, 0.3637], ["Ga", 0.8333, 0.1667, 0.3637], ["N", 0.1667, 0.6667, 0.3505], ["N", 0.3333, 1.0, 0.3505], ["N", 0.1667, 0.1667, 0.3505], ["N", 0.3333, 0.5, 0.3505], ["N", 0.5, 0.8333, 0.3505], ["N", 0.5, 0.3333, 0.3505], ["N", 0.6667, 0.6667, 0.3505], ["N", 0.8333, 1.0, 0.3505], ["N", 0.6667, 0.1667, 0.3505], ["N", 0.8333, 0.5, 0.3505], ["N", 0.0, 0.8333, 0.3505], ["N", 1.0, 0.3333, 0.3505], ["H", 0.3333, 1.0, 0.3295], ["H", 0.1667, 0.1667, 0.3295], ["H", 0.3333, 0.5, 0.3295], ["H", 0.5, 0.8333, 0.3295], ["H", 0.6667, 0.6667, 0.3295], ["H", 0.6667, 0.1667, 0.3295], ["H", 0.8333, 0.5, 0.3295], ["H", 0.0, 0.8333, 0.3295], ["H", 1.0, 0.3333, 0.3295], ["Ga", 0.0046, 0.5024, 0.9977], ["Ga", 0.1628, 0.8324, 0.9998], ["Ga", 0.0026, 0.0046, 0.9997], ["Ga", 0.1705, 0.3379, 0.0001], ["Ga", 0.3351, 0.6733, 0.9988], ["Ga", 0.3342, 0.1657, 0.9979], ["Ga", 0.5029, 0.5012, 0.0011], ["Ga", 0.6678, 0.836, 0.0019], ["Ga", 0.5033, 1.0, 0.0], ["Ga", 0.6688, 0.3331, 0.0007], ["Ga", 0.8332, 0.6665, 0.0021], ["Ga", 0.8385, 0.1733, 0.0007], ["N", 0.1645, 0.6677, 0.0132], ["N", 0.3333, 0.999, 0.0117], ["N", 0.1716, 0.1711, 0.0124], ["N", 0.337, 0.5053, 0.0124], ["N", 0.5019, 0.8353, 0.0138], ["N", 0.4999, 0.3314, 0.0126], ["N", 0.6683, 0.6685, 0.0146], ["N", 0.8359, 0.0048, 0.0129], ["N", 0.6696, 0.1676, 0.0142], ["N", 0.8376, 0.5007, 0.0125], ["N", 0.0001, 0.8358, 0.0139], ["N", 0.0048, 0.3392, 0.0132], ["Ga", 0.1659, 0.6664, 0.053], ["Ga", 0.3333, 0.9998, 0.0527], ["Ga", 0.1678, 0.1674, 0.0529], ["Ga", 0.3338, 0.5013, 0.0529], ["Ga", 0.4997, 0.8335, 0.0535], ["Ga", 0.4996, 0.3324, 0.0531], ["Ga", 0.6669, 0.667, 0.0541], ["Ga", 0.8339, 0.001, 0.0533], ["Ga", 0.667, 0.1664, 0.0537], ["Ga", 0.8348, 0.4999, 0.0531], ["Ga", 0.0004, 0.8339, 0.0536], ["Ga", 0.0007, 0.3348, 0.0533], ["N", 0.0, 0.5, 0.0666], ["N", 0.1667, 0.8333, 0.0666], ["N", 0.0, 0.0, 0.0666], ["N", 0.1667, 0.3333, 0.0666], ["N", 0.3333, 0.6667, 0.0666], ["N", 0.3333, 0.1667, 0.0666], ["N", 0.5, 0.5, 0.0666], ["N", 0.6667, 0.8333, 0.0666], ["N", 0.5, 0.0, 0.0666], ["N", 0.6667, 0.3333, 0.0666], ["N", 0.8333, 0.6667, 0.0666], ["N", 0.8333, 0.1667, 0.0666], ["Ga", 0.0, 0.5, 0.1069], ["Ga", 0.1667, 0.8333, 0.1069], ["Ga", 0.0, 0.0, 0.1069], ["Ga", 0.1667, 0.3333, 0.1069], ["Ga", 0.3333, 0.6667, 0.1069], ["Ga", 0.3333, 0.1667, 0.1069], ["Ga", 0.5, 0.5, 0.1069], ["Ga", 0.6667, 0.8333, 0.1069], ["Ga", 0.5, 0.0, 0.1069], ["Ga", 0.6667, 0.3333, 0.1069], ["Ga", 0.8333, 0.6667, 0.1069], ["Ga", 0.8333, 0.1667, 0.1069], ["N", 0.1667, 0.6667, 0.1201], ["N", 0.3333, 1.0, 0.1201], ["N", 0.1667, 0.1667, 0.1201], ["N", 0.3333, 0.5, 0.1201], ["N", 0.5, 0.8333, 0.1201], ["N", 0.5, 0.3333, 0.1201], ["N", 0.6667, 0.6667, 0.1201], ["N", 0.8333, 1.0, 0.1201], ["N", 0.6667, 0.1667, 0.1201], ["N", 0.8333, 0.5, 0.1201], ["N", 0.0, 0.8333, 0.1201], ["N", 1.0, 0.3333, 0.1201], ["Ga", 0.1667, 0.6667, 0.1604], ["Ga", 0.3333, 1.0, 0.1604], ["Ga", 0.1667, 0.1667, 0.1604], ["Ga", 0.3333, 0.5, 0.1604], ["Ga", 0.5, 0.8333, 0.1604], ["Ga", 0.5, 0.3333, 0.1604], ["Ga", 0.6667, 0.6667, 0.1604], ["Ga", 0.8333, 1.0, 0.1604], ["Ga", 0.6667, 0.1667, 0.1604], ["Ga", 0.8333, 0.5, 0.1604], ["Ga", 0.0, 0.8333, 0.1604], ["Ga", 1.0, 0.3333, 0.1604], ["N", 0.0, 0.5, 0.1735], ["N", 0.1667, 0.8333, 0.1735], ["N", 0.0, 0.0, 0.1735], ["N", 0.1667, 0.3333, 0.1735], ["N", 0.3333, 0.6667, 0.1735], ["N", 0.3333, 0.1667, 0.1735], ["N", 0.5, 0.5, 0.1735], ["N", 0.6667, 0.8333, 0.1735], ["N", 0.5, 0.0, 0.1735], ["N", 0.6667, 0.3333, 0.1735], ["N", 0.8333, 0.6667, 0.1735], ["N", 0.8333, 0.1667, 0.1735], ["Ga", 0.0, 0.5, 0.2138], ["Ga", 0.1667, 0.8333, 0.2138], ["Ga", 0.0, 0.0, 0.2138], ["Ga", 0.1667, 0.3333, 0.2138], ["Ga", 0.3333, 0.6667, 0.2138], ["Ga", 0.3333, 0.1667, 0.2138], ["Ga", 0.5, 0.5, 0.2138], ["Ga", 0.6667, 0.8333, 0.2138], ["Ga", 0.5, 0.0, 0.2138], ["Ga", 0.6667, 0.3333, 0.2138], ["Ga", 0.8333, 0.6667, 0.2138], ["Ga", 0.8333, 0.1667, 0.2138], ["N", 0.1667, 0.6667, 0.227], ["N", 0.3333, 1.0, 0.227], ["N", 0.1667, 0.1667, 0.227], ["N", 0.3333, 0.5, 0.227], ["N", 0.5, 0.8333, 0.227], ["N", 0.5, 0.3333, 0.227], ["N", 0.6667, 0.6667, 0.227], ["N", 0.8333, 1.0, 0.227], ["N", 0.6667, 0.1667, 0.227], ["N", 0.8333, 0.5, 0.227], ["N", 0.0, 0.8333, 0.227], ["N", 1.0, 0.3333, 0.227], ["H", 0.3333, 1.0, 0.248], ["H", 0.1667, 0.1667, 0.248], ["H", 0.3333, 0.5, 0.248], ["H", 0.5, 0.8333, 0.248], ["H", 0.6667, 0.6667, 0.248], ["H", 0.6667, 0.1667, 0.248], ["H", 0.8333, 0.5, 0.248], ["H", 0.0, 0.8333, 0.248], ["H", 1.0, 0.3333, 0.248], ["O", 0.7803, 0.6698, 0.7566], ["Nb", 0.8641, 0.0033, 0.9117], ["O", 0.139, 0.8355, 0.8511], ["Nb", 0.0696, 0.7588, 0.8153], ["O", 0.1652, 0.4582, 0.9084], ["O", 0.732, 0.384, 0.6596], ["O", 0.7252, 0.3305, 0.8015], ["O", 0.8499, 0.648, 0.702], ["O", 0.1631, 0.3509, 0.9622], ["O", 0.0052, 0.5714, 0.8144], ["Nb", 0.7198, 0.349, 0.885], ["O", 0.5461, 0.6947, 0.8137], ["O", 0.01, 0.1784, 0.9198], ["O", 0.9855, 0.8686, 0.6667], ["O", 0.4469, 0.9325, 0.8684], ["O", 0.7151, 0.0646, 0.7158], ["Nb", 0.0256, 0.1667, 0.7846], ["O", 0.981, 0.5954, 0.6584], ["O", 0.0207, 0.9986, 0.6135], ["O", 0.5058, 0.1261, 0.6899], ["O", 0.9745, 0.3031, 0.802], ["Al", 0.7683, 0.2366, 0.6404], ["Nb", 0.6886, 0.1765, 0.9434], ["O", 0.3248, 0.7132, 0.9636], ["Al", 0.5445, 0.7477, 0.7807], ["O", 0.2796, 0.7612, 0.6603], ["Nb", 0.6616, 0.6764, 0.9448], ["Al", 0.857, 0.8268, 0.7763], ["Nb", 0.3717, 0.1613, 0.9221], ["Al", 0.7931, 0.0006, 0.7414], ["O", 0.3763, 0.5271, 0.6627], ["O", 0.4805, 0.364, 0.6604], ["Al", 0.4388, 0.5406, 0.8297], ["O", 0.553, 0.1932, 0.9169], ["Al", 0.6119, 0.1502, 0.7205], ["O", 0.516, 0.0818, 0.7507], ["Al", 0.5803, 0.3147, 0.6837], ["O", 0.3624, 0.1227, 0.7919], ["O", 0.2924, 0.0045, 0.6574], ["O", 0.2028, 0.7448, 0.9129], ["O", 0.5385, 0.5175, 0.9638], ["O", 0.6523, 0.4697, 0.892], ["Nb", 0.8913, 0.4935, 0.6933], ["Nb", 0.2621, 0.8384, 0.8796], ["O", 0.8741, 0.0118, 0.8743], ["O", 0.409, 0.5088, 0.8668], ["O", 0.2152, 0.8454, 0.7904], ["O", 0.7676, 0.155, 0.8424], ["Al", 0.6988, 0.9447, 0.6375], ["O", 0.6777, 0.6563, 0.6602], ["O", 0.0288, 0.5122, 0.7122], ["O", 0.8894, 0.2717, 0.6685], ["O", 0.7975, 0.9571, 0.6679], ["O", 0.6866, 0.3181, 0.9637], ["Al", 0.3687, 0.669, 0.6482], ["Al", 0.1786, 0.6916, 0.9472], ["O", 0.1995, 0.3545, 0.6148], ["Al", 0.844, 0.5039, 0.6313], ["O", 0.2125, 0.649, 0.8649], ["O", 0.443, 0.8229, 0.7728], ["O", 0.9204, 0.7776, 0.8053], ["Al", 0.9757, 0.8325, 0.9502], ["Nb", 0.4374, 0.9655, 0.6553], ["O", 0.467, 0.0027, 0.6181], ["O", 0.2241, 0.281, 0.7774], ["O", 0.7195, 0.3323, 0.7112], ["Al", 0.5815, 0.071, 0.847], ["O", 0.4934, 0.5995, 0.7586], ["Nb", 0.317, 0.3247, 0.638], ["O", 0.2795, 0.65, 0.6166], ["Al", 0.135, 0.6805, 0.6341], ["Al", 0.7947, 0.1039, 0.6826], ["O", 0.0388, 0.3111, 0.86], ["Al", 0.4987, 0.4823, 0.8939], ["Nb", 0.2058, 0.4786, 0.8641], ["O", 0.7849, 0.1083, 0.6166], ["O", 0.5345, 0.3769, 0.7584], ["O", 0.6516, 0.075, 0.6584], ["O", 0.7156, 0.0227, 0.9201], ["O", 0.1768, 0.1718, 0.6582], ["O", 0.0392, 0.5154, 0.958], ["O", 0.5169, 0.0177, 0.8137], ["O", 0.1151, 0.8024, 0.9611], ["O", 0.2647, 0.0042, 0.9003], ["O", 0.7189, 0.8709, 0.7687], ["Nb", 0.8132, 0.7923, 0.6903], ["O", 0.2592, 0.4904, 0.8279], ["O", 0.8293, 0.6779, 0.9636], ["Nb", 0.1214, 0.9885, 0.643], ["O", 0.551, 0.0302, 0.9633], ["O", 0.337, 0.1499, 0.9596], ["O", 0.8613, 0.8269, 0.9222], ["O", 0.7933, 0.6153, 0.6135], ["O", 0.6949, 0.8167, 0.6136], ["O", 0.8546, 0.4366, 0.8589], ["Nb", 0.0473, 0.3562, 0.9362], ["Nb", 0.4189, 0.9719, 0.7817], ["O", 0.6584, 0.8164, 0.9637], ["O", 0.9981, 0.9938, 0.7705], ["O", 0.0049, 0.9896, 0.9629], ["O", 0.4593, 0.4018, 0.8177], ["O", 0.6158, 0.678, 0.707], ["O", 0.548, 0.431, 0.7061], ["O", 0.9044, 0.1591, 0.7566], ["O", 0.4984, 0.5138, 0.6138], ["O", 0.857, 0.9174, 0.7188], ["O", 0.3296, 0.1945, 0.6147], ["Al", 0.9166, 0.1379, 0.8481], ["O", 0.5644, 0.6389, 0.9123], ["Nb", 0.8694, 0.3654, 0.8207], ["Nb", 0.6104, 0.5567, 0.7401], ["Nb", 0.3987, 0.2978, 0.786], ["O", 0.3769, 0.3183, 0.9083], ["O", 0.5832, 0.214, 0.8631], ["O", 0.0026, 0.5438, 0.6124], ["O", 0.8283, 0.3158, 0.9135], ["Al", 0.6618, 0.6493, 0.625], ["O", 0.1425, 0.8319, 0.6176], ["Al", 0.5255, 0.5343, 0.6799], ["O", 0.8606, 0.2101, 0.9625], ["O", 0.5224, 0.8295, 0.6493], ["O", 0.7496, 0.3338, 0.6123], ["O", 0.9781, 0.0868, 0.82]]}, "definitions": "The barrier for holes is the channel's valence edge less the insulator's, and that for electrons is the insulator's conduction edge less the channel's. By our own rule, the glass's valence edge passes over one filled level for every 20 anions, which in oxides usually puts it 0.2 to 0.7 eV under the highest, and with nitrogen can put it further. Its conduction edge passes over up to as many empty levels that are spread over fewer than ten atoms.", "run_times": ["r²SCAN and HSE06 on the channel's crystal (4 atoms): 11 s on 16 vCPUs (Intel Xeon).", "melt, quench and vibrations of the glass with PET-MAD, 6 runs (108 atoms): 1,263 to 2,820 s each on 4 vCPUs (AMD EPYC, Intel Xeon).", "r²SCAN relaxation of the glass in the DFT code, 6 runs (108 atoms): 169 to 514 s each on 16 vCPUs (AMD EPYC, Intel Xeon).", "levels of the glass in the DFT code, once with HSE06 and twice with dielectric-dependent PBE0, 6 runs (108 atoms): 266 to 486 s each on 16 vCPUs (AMD EPYC, Intel Xeon).", "melt and quench of the insulator on the channel with PET-MAD, 10 runs (291 atoms): 1,407 to 2,378 s each on 16 vCPUs (AMD EPYC).", "r²SCAN relaxation of the stack in the DFT code, 10 runs (381 atoms): 387 to 877 s each on 16 vCPUs (AMD EPYC, Intel Xeon)."]}